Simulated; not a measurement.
{"formula": "ScNi2Sn", "space_group": "Fm-3m", "property": "vacancy", "of": {"defect": "Ni vacancy", "charge": 0}, "method": {"name": "r²SCAN supercell, relaxed in a fixed cell", "program": "dft", "known_error": "In 25 pure metals the vacancy's energy was 0.3 eV from the measured one on average and up to 1.1 eV off; no alloy or metallic compound was checked, and of magnetic compounds only two oxides, whose O vacancies were 0.3 and 0.9 eV too high."}, "notes": ["It is in a supercell of 64 atoms that repeats every 10.8 Å.", "In the compound the chemical potential of Ni is at most its element's, and wherever it is lower, the vacancy costs less by as much.", "The values leave out spin–orbit coupling."], "structure": {"cell": {"a": 6.21}, "sites": [["Sc", "4a", 0, 0, 0], ["Ni", "8c", 0.25, 0.25, 0.25], ["Sn", "4b", 0.5, 0.5, 0.5]], "relaxed_in": "r²SCAN", "starting_structure": "a measured one from the Crystallography Open Database"}, "values": {"formation_energy_with_its_atom_put_in_its_element_eV": 0.1, "the_same_with_no_atom_moved_eV": 0.19, "element_as": "ferromagnetic fcc Ni (space group Fm-3m)", "change_of_net_moment_muB": 0.0}, "ground_state": {"method": "r²SCAN", "program": "dft", "energy_above_hull_meV_per_atom": 5, "magnetic_order": "none"}, "notes_on_the_results": {"notes": ["Relaxing moves the nearest atoms: 4 Sc by 0.10 Å inwards; 4 Sn by 0.03 Å outwards; 6 Ni by 0.02 Å outwards.", "A learned potential (PET-OMat) gave DFT its first guess, and found no other low minimum by pushing the atoms around this vacancy."]}, "run_times": {"this_property": ["The learned potential PET-OMat, relaxations of a supercell with a vacancy (63 atoms, 1 defect position): 25 s on 16 vCPUs (Intel Xeon).", "r²SCAN relaxation in a fixed cell, 2 runs (3×3×3 k-mesh): 25 s (63 atoms, 3 steps) and 35 s (64 atoms, 4 steps) on 16 vCPUs (AMD EPYC).", "r²SCAN single point, 4 runs (63 atoms): from 18 s (3×3×3 k-mesh) to 2.0 min (6×6×6 k-mesh) on 16 vCPUs (AMD EPYC), summing to 3.8 min.", "r²SCAN single point, 2 runs (4 atoms): 5 s (432 k-points) and 8 s (3,456 k-points) on 4 vCPUs (AMD EPYC).", "Together these used 84 vCPU-minutes.", "Its runs, timed or not, include those on the perfect crystal, but not any shared ones behind its element's energy."]}}